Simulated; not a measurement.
{"formula": "Lu5Sn3", "space_group": "P6_3/mcm", "property": "relaxed structure and ground state", "method": {"name": "OFR2", "program": "VASP 6.6.1", "in_general": "The crystal is relaxed with density functional theory in VASP, a plane-wave PAW code, using OFR2, a meta-GGA functional that takes the density's Laplacian in place of the orbitals' kinetic energy, with spin. DFT starts from a learned potential's guess (PET-MAD or PET-OMat) where that lies near the starting structure, and from the starting structure too where the guess goes far. A few collinear magnetic orders are tried wherever a moment survives, and the relaxation keeps the starting symmetry unless such an order lowers it. All this is at 0 K, for perfectly ordered crystals, without zero-point energy, spin–orbit coupling, a Hubbard U or long-range dispersion forces. VASP gives the energies, forces and stresses, and our own optimiser moves the atoms and the cell, with the stress corrected for the finite cutoff. In our tests 14 of 17 magnets with up to four atoms gave a result, for 4 to 38 core-hours each, and most larger ones hadn't after three hours on 16 CPUs. Its stress missed its energy's slope by enough to move the volumes of elemental H, Mn and Fe by 4 to 5%, and its forces on Zr were noisy by up to 0.08 eV/Å. Two elements that it doesn't take here converged in it to energies that seem too low by over 0.1 eV per atom, and a compound could do the same.", "caveats": ["In our tests this functional took one or more elements, which it isn't run on, to energies that seem too low by over 0.1 eV per atom. A compound could do the same."]}, "structure": {"cell": {"a": 8.655, "c": 6.308}, "sites": [["Lu", "4d", "1/3", "2/3", 0], ["Lu", "6g", 0.2368, 0, 0.25], ["Sn", "6g", 0.605, 0, 0.25]], "relaxed_in": "OFR2", "starting_structure": "a calculated one from the Materials Project", "before_relaxation": {"space_group": "P6_3/mcm", "cell": {"a": 8.708, "c": 6.368}, "sites": [["Lu", "4d", "1/3", "2/3", 0], ["Lu", "6g", 0.2373, 0, 0.25], ["Sn", "6g", 0.6054, 0, 0.25]]}}, "values": {"volume_Å3_per_atom": 25.58, "density_g_per_cm3": 9.99, "formation_energy_eV_per_atom": -0.72, "band_gap_eV": 0.0, "magnetic_order": "none"}, "notes_on_the_results": {"notes": ["Relaxed Lu₅Sn₃: space group P6_3/mcm, 16 atoms in the primitive cell, 25.58 Å³ per atom, 9.99 g/cm³", "Neighbours: Lu1 has 6 Sn at 3.09 Å and 8 Lu (2 at 3.15 and 6 at 3.73 Å). Lu2 has 5 Sn (2 at 2.98, 1 at 3.19 and 2 at 3.44 Å) and 10 Lu (2 at 3.55, 4 at 3.73 and 4 at 3.76 Å). Sn has 9 Lu at 2.98 to 3.44 Å and 2 Sn at 3.64 Å.", "Formation energy: −0.720 eV per atom, from hcp Lu (space group P6_3/mmc) and grey Sn (space group Fd-3m).", "Magnetism: no moments. No lower state came from starting with parallel spins.", "Band gap (OFR2): none, so it is a metal. The density of states at the Fermi level, averaged over about 0.1 eV, is 0.53 per eV per atom."]}, "run_times": {"this_calculation": ["VASP, OFR2 single point, 4 runs (16 atoms): from 6.2 min (80 k-points, light settings) to 20 min (175 k-points) on 16 vCPUs, summing to 60 min.", "The learned potential PET-OMat, finite-difference Hessian to precondition DFT's relaxation (16 atoms): 8 s on 4 vCPUs (AMD EPYC).", "VASP, OFR2 relaxation (16 atoms, 80 k-points, 3 steps): 25 min on 16 vCPUs (Intel Xeon).", "VASP, OFR2 single point with band energies (16 atoms, 175 k-points, bands at 47 k-points): 30 min on 16 vCPUs (AMD EPYC).", "Together these used 31 vCPU-hours."]}}